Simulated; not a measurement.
{"formula": "LaMg3Ge2", "space_group": "C2/m", "property": "relaxed structure and formation energy", "method": {"name": "r²SCAN", "program": "dft", "known_error": "On alloys and other crystals with few anions or none in our tests, it missed measured formation enthalpies by 0.05 eV per atom and volumes by 1.5% on average. Its competing phases and elements may have used any of our builds. Put on one zero, their energies agreed within 0.13 meV per atom in nine of ten, but about one magnetic run in fifty ended in another state."}, "notes": ["A learned potential took the relaxation's first steps, and DFT finished it. No distortion of lower symmetry was looked for, except any that an order of spins or orbitals brings, so the crystal may be unstable against one.", "The hull is built from a list of measured and predicted phases of these elements, in the same method. Most of those were relaxed by a learned potential and then loosely by DFT, which in a few left the potential's cell as it was.", "The states at the Fermi level are averaged over about 0.1 eV.", "A label such as Mg1 counts that element's sites, in the structure's order.", "The formation energy is relative to double hcp La, hcp Mg and diamond Ge.", "Our list of phases has no other structure of this formula, so none was compared."], "values": {"formation_energy_eV_per_atom": -0.473, "energy_above_hull_meV_per_atom": 86, "cohesive_energy_eV_per_atom": 3.28, "band_gap_eV": 0.0, "states_at_fermi_level_per_eV_per_atom": 0.41, "unenhanced_sommerfeld_coefficient_mJ_per_K2_per_mol_of_atoms": 0.96, "density_g_per_cm3": 4.4, "volume_Å3_per_atom": 22.47, "magnetic_order": "none", "dimensions_of_bonding": 3, "is_polar": false, "nearest_neighbours_Å": {"Ge–Ge": 2.53, "Mg–Ge": 2.68, "La–Ge": 3.19}, "neighbours": {"La": "7 Ge at 3.19 to 3.45 Å and 8 Mg at 3.58 to 3.77 Å", "Mg1": "3 Ge (2 at 2.72 and 1 at 2.82 Å), 7 Mg at 3.02 to 3.21 Å and 2 La at 3.60 and 3.65 Å", "Mg2": "4 Ge (1 at 2.74, 1 at 2.75 and 2 at 3.06 Å), 5 Mg (2 at 2.89, 1 at 2.98 and 2 at 3.02 Å) and 3 La (2 at 3.69 and 1 at 3.73 Å)", "Mg3": "3 Ge (1 at 2.68 and 2 at 2.75 Å), 6 Mg at 2.98 to 3.35 Å and 3 La (2 at 3.58 and 1 at 3.77 Å)", "Ge1": "6 Mg (3 at 2.75, 1 at 2.82 and 2 at 3.06 Å) and 3 La (2 at 3.19 and 1 at 3.42 Å)", "Ge2": "1 Ge at 2.53 Å, 4 Mg (1 at 2.68, 2 at 2.72 and 1 at 2.74 Å) and 4 La (2 at 3.30 and 2 at 3.45 Å)"}, "lowest_mixture_of_other_formulas": [{"formula": "La4Mg7Ge6", "space_group": "C2/m", "share_of_atoms": 0.708, "formation_energy_eV_per_atom": -0.665}, {"formula": "Mg2Ge", "space_group": "Fm-3m", "share_of_atoms": 0.25, "formation_energy_eV_per_atom": -0.351, "structure_is_from": "the Materials Project"}, {"formula": "Mg", "share_of_atoms": 0.042}], "energy_above_that_mixture_meV_per_atom": 86}, "structure": {"cell": {"a": 16.605, "b": 4.393, "c": 8.331, "beta": 117.43}, "sites": [["La", "4i", 0.1457, 0, 0.0623], ["Mg", "4i", 0.0492, 0, 0.3776], ["Mg", "4i", 0.3133, 0, 0.5511], ["Mg", "4i", 0.4015, 0, 0.3095], ["Ge", "4i", 0.204, 0, 0.7182], ["Ge", "4i", 0.4845, 0, 0.8362]], "relaxed_in": "r²SCAN", "before_relaxation": {"source": "a calculated one from the Alexandria database", "space_group": "C2/m", "cell": {"a": 16.674, "b": 4.434, "c": 8.343, "beta": 117.97}, "sites": [["La", "4i", 0.1453, 0, 0.0634], ["Mg", "4i", 0.0495, 0, 0.3785], ["Mg", "4i", 0.3122, 0, 0.5492], ["Mg", "4i", 0.3991, 0, 0.3043], ["Ge", "4i", 0.2053, 0, 0.7239], ["Ge", "4i", 0.4845, 0, 0.8355]]}}, "notes_on_the_results": {"notes": ["No lower state came from starting with parallel or opposed spins."]}, "run_times": {"relaxation_and_ground_state": ["The learned potential PET-MAD, first guess at the structure, which DFT may not use (12 atoms): 8 s on 4 vCPUs (Intel Xeon).", "r²SCAN single point, 3 runs (12 atoms): from 13 s (135 k-points, light settings) to 30 s (48 k-points, spin-polarised) on 4 vCPUs (AMD EPYC), summing to 58 s.", "r²SCAN single point, 8 runs: from 10 s (12 atoms, 135 k-points, spin-polarised, light settings) to 24 s (24 atoms, 64 k-points, spin-polarised, light settings) on 16 vCPUs, summing to 2.3 min.", "r²SCAN relaxation (12 atoms, 144 k-points, 7 steps): 17 s on 16 vCPUs (AMD EPYC).", "r²SCAN single point with band energies (12 atoms, 200 k-points, bands at 239 k-points): 19 s on 16 vCPUs (AMD EPYC).", "Together these used 51 vCPU-minutes."]}}